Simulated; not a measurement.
{"formula": "As3Se4", "space_group": "C2/m", "property": "plasma frequency and Fermi velocity", "method": {"name": "r²SCAN+rVV10", "program": "The DFT code and BoltzTraP2 26.3.1", "known_error": "In our tests on 28 metals, its plasma frequencies missed the measured ones by 13% in the median and were mostly too high, most of all in the magnets Fe and FeSn, at 1.7 and 2.6 times the measured."}, "notes": ["BoltzTraP2 interpolated the bands from 1030 irreducible k-points. The sums over the Fermi surface are at 300 K, without spin–orbit coupling. The plasma frequency is Drude's, unscreened. All electrons are taken to have one mean free path λ, which isn't calculated. Correlations that make electrons heavier are left out."], "structure": {"cell": {"a": 6.785, "b": 3.861, "c": 12.479, "beta": 97.83}, "sites": [["As", "2a", 0, 0, 0], ["As", "4i", 0.3841, 0, 0.2725], ["Se", "4i", 0.1199, 0, 0.3816], ["Se", "4i", 0.2927, 0, 0.8741]], "relaxed_in": "r²SCAN+rVV10", "starting_structure": "a calculated one from the Alexandria database"}, "values": {"plasma_frequency_eV": 3.09, "rms_fermi_velocity_1e5_m_per_s": 6.08, "resistivity_times_mean_free_path_1e-16_ohm_m2": 33.8, "lowest_plasma_frequency_eV": 1.64, "highest_plasma_frequency_eV": 4.04, "resistivity_times_mean_free_path_along_best_axis_1e-16_ohm_m2": 20.7, "resistivity_times_mean_free_path_along_worst_axis_1e-16_ohm_m2": 74.3}, "ground_state": {"method": "r²SCAN+rVV10", "program": "dft", "energy_above_hull_meV_per_atom": 123, "magnetic_order": "none"}, "notes_on_the_results": {"notes": ["The plasma frequency is 4.04 eV at 5° from the normal to the bc plane, 3.09 along b and 1.64 at 5° from c, with a root mean square of 3.09. On their own k-mesh, these sums have 0.23 states per eV and atom at the Fermi level.", "The resistivity times λ is 20.7 × 10⁻¹⁶ Ω m² normal to the bc plane, 37.1 along b and 74.3 along c, with a harmonic mean of 33.8."]}, "run_times": {"this_property": ["r²SCAN+rVV10 single point with band energies, 5 runs (7 atoms, 300 k-points): from 10 s (bands at 152 k-points) to 21 s (bands at 1,030 k-points) on 16 vCPUs (AMD EPYC), summing to 65 s.", "BoltzTraP2, band interpolation and Boltzmann transport, 3 runs (7 atoms, 4 bands): from 4 s (152 irreducible k-points) to 5 s (1,030 irreducible k-points) on 4 vCPUs (AMD EPYC), summing to 14 s.", "Together these used 18 vCPU-minutes."]}}